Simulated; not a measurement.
{"formula": "LaIrPN", "space_group": "P4/nmm", "property": "band gap", "method": {"name": "HSE06, without phonons or spin–orbit coupling, but for the values that name the coupling", "program": "dft", "known_error": "In our tests HSE06 closed several narrow gaps, of up to 0.3 eV, and an optical one of 0.75 eV. A zero can also be false where the real crystal has a lower symmetry."}, "notes": ["The calculation keeps the crystal's symmetry, so it could miss a gap that needs orbitals or charges to order, or atoms to pair."], "values": {"band_gap_eV": 0.0, "band_gap_with_spin_orbit_eV": 0.0}, "structure": {"origin_choice": 2, "cell": {"a": 3.931, "c": 8.224}, "sites": [["La", "2c", 0.25, 0.25, 0.3349], ["Ir", "2a", 0.75, 0.25, 0], ["P", "2c", 0.25, 0.25, 0.84], ["N", "2c", 0.25, 0.25, 0.6367]], "relaxed_in": "r²SCAN", "starting_structure": "a calculated one from the Alexandria database"}, "ground_state": {"method": "r²SCAN", "program": "dft", "energy_above_hull_meV_per_atom": 0, "band_gap_eV": 0.0, "band_gap_with_spin_orbit_eV": 0.0, "magnetic_order": "none"}, "notes_on_the_results": {"notes": ["The valence and conduction bands overlap, by at least 0.64 eV.", "When HSE06 is made self-consistent with spin–orbit coupling, any gap is still under 0.05 eV."]}, "run_times": {"this_property": ["HSE06 single point with band energies (8 atoms, 128 k-points, bands at 6 k-points): 1.7 min on 16 vCPUs (AMD EPYC).", "HSE06 single point (8 atoms, 128 k-points): 34 s on 16 vCPUs (AMD EPYC).", "HSE06+SOC single point with band energies (8 atoms, 128 k-points, bands at 2 k-points): 4.3 min on 16 vCPUs (AMD EPYC).", "Together these used 1.7 vCPU-hours."]}}